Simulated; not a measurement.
{"series": "RuH2(PF3)4* → RuH(PF3)4* + H* on RuAl(100)", "what_changes": "the layer that covers the face", "about": "These values are gathered from the members' own records, and the series may have further members that aren't given here. A pair of members is compared in the methods that have both. The methods disagree on it if two put it in opposite orders, each by more than any stated margin, and it's otherwise too close to tell if one is within that margin. Signs are counted likewise. A percentage is null where the mean size is within the margin. Agreement between methods doesn't show that they're right.", "quantities": [{"quantity": "the top above the free molecule, in eV", "methods_and_checks": ["Plane-wave PAW DFT. rev-vdW-DF2 made the structures and vibrations, from starts that learned potentials proposed, and r²SCAN+rVV10, optB88-vdW and RPBE are single points on those structures. optB88-vdW is close kin to rev-vdW-DF2, so their agreement shows little. RPBE has no dispersion, so it binds large fragments too weakly, to the slab and to each other. A star marks what is adsorbed. Energies are electronic, with no zero-point energy unless they say so. PET-MAD ran with D3 dispersion. A covered cell keeps its whole layer, and no barrier to getting through that is counted. Against 15 barriers of small molecules on Ru, Rh, Ir and NiAl, derived from measurements (three are those of functionals that match molecular beams, one of them RPBE), the mean absolute error was 0.41 eV (46% of the mean size) in rev-vdW-DF2, 0.50 (55%) in r²SCAN+rVV10, 0.35 (39%) in optB88-vdW and 0.16 (18%) in RPBE. On average rev-vdW-DF2 put the 7 from the gas 0.56 eV (77%) too low, the 5 splittings on the surface 0.29 eV (31%) too low and the 3 recombinations 0.28 eV (22%) too high. In rev-vdW-DF2, 29 differences between them of over 0.2 eV (0.87 on average) were 58% off, and 86% had the right sign. So rev-vdW-DF2 missed our pass mark (0.2 eV and 25%, with differences under 50% off and 85% right in sign). RPBE met it. Trends between faces are barely tested. No measured case had a halogen, a precursor or a large ligand, or was on Mo or a silicide. That check is of clean faces. Among spectators only two values were checked, water's binding among O on Ru and CO's barrier to burning among O on Rh (with 0.44 of a layer, against the measured 0.5), and the mean absolute error was 0.18 eV (20% of the mean size) in rev-vdW-DF2, 0.33 (37%) in r²SCAN+rVV10, 0.18 (21%) in optB88-vdW and 0.27 (30%) in RPBE. These are too few for a pass."], "members": [{"member": "CH3CH(CH2)CH3*, 3 in the cell, or 1.9 a nm² (CH3CH(CH2)CH3 is isobutyl, C4H9)", "note": "On the lowest proposed path DFT found no saddle, and its start relaxed straight to the products. Its own record lists doubts.", "r²SCAN+rVV10": -0.68, "optB88-vdW": -1.5, "RPBE": 0.83}, {"member": "CH3*, 4 in the cell, or 2.5 a nm²", "note": "On the lowest proposed path DFT couldn't converge this step's saddle, so the barrier is only an estimate, which may be too high or too low. Its own record lists doubts.", "r²SCAN+rVV10": -0.54, "optB88-vdW": -1.06, "RPBE": 0.95}, {"member": "C2H5*, 7 in the cell, or 4.3 a nm²", "note": "Its own record lists doubts.", "rev-vdW-DF2": 0.79, "r²SCAN+rVV10": 0.67, "optB88-vdW": 0.46, "RPBE": 3.34}, {"member": "H*, 22 in the cell, or 13.6 a nm²", "note": "On the lowest proposed path DFT couldn't converge this step's saddle, so the barrier is only an estimate, which may be too high or too low. Its own record lists doubts.", "rev-vdW-DF2": -1.37, "r²SCAN+rVV10": -1.22, "optB88-vdW": -1.78, "RPBE": 0.13}, {"member": "Al*, 24 in the cell, or 14.9 a nm²", "note": "Its own record lists doubts.", "rev-vdW-DF2": -0.38, "r²SCAN+rVV10": -0.49, "optB88-vdW": -0.56, "RPBE": 0.69}, {"member": "Ru*, 36 in the cell, or 22.3 a nm²", "note": "On the lowest proposed path DFT couldn't converge this step's saddle, so the barrier is only an estimate, which may be too high or too low. Its own record lists doubts.", "rev-vdW-DF2": -1.77, "r²SCAN+rVV10": -2.15, "optB88-vdW": -1.93, "RPBE": 0.1}]}]}